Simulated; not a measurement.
{"material": "amorphous SiO₂/largely crystalline HfO₂ with an oxide layer of 75% Sr and 25% Li", "family": "dipole layers between amorphous silica and largely crystalline hafnia", "design": {"dopant": "Sr", "codopant": "Li", "share": 25}, "added_cations_1e14_per_cm2": {"Li": 1.81, "Sr": 5.44}, "method": "Learned potentials made this structure. NEP89 quenched the two films, and PET-MAD relaxed them, and then, with every mass set to 25 u, melted the middle of the stack at 5000 K, held it at 3200 K for 4.5 ps, cooled it to 1400 K in 9 ps and then to 100 K, and relaxed it. r²SCAN at 500 eV (PAW, Γ point, dipole correction) then relaxed it for up to 12 steps, towards 0.12 eV/Å. Atoms tagged 0 stayed where the potentials put them, and those tagged 2 moved as one body. The undoped stacks' and crystalline oxides' values were calculated beforehand in the DFT code, with the same PAW files. A threshold shift is the vacuum step of a blank, which is the same stack with a layer of HfO₂, less this stack's.", "check_against_measurements": "This method missed its check: for six elements, differences between mean shifts were 0.32 V off, where 0.25 was allowed and predicting no change gives 0.44. That supports a large change's direction, and not its size. The other quantities are unchecked. No measured shift was compared for Li. Measured with Sr alone, in other stacks: the most negative of five caps of unknown dose (Kirsch et al., Applied Physics Letters, 2008), whose shifts were 0.25 to 0.6 V in size (Sivasubramani et al., VLSI Symposium 2007).", "limits": "There is no silicon channel, gate metal or fixed charge, and the layer was put at the interface by hand. The potentials have no explicit long-range electrostatics. PET-MAD's energies favour large dipoles more than r²SCAN's do, so it probably exaggerates differences between layers. The slab's free faces can set its gap. The melt's height is fixed by an assumed volume for each oxide, which the added thickness mostly repeats.", "note": "This is one small glass. Its step scatters from glass to glass by 0.6 to 1.2 V, depending on the layer, so only the mean of many is a prediction. A state's shares are as the DFT code divides it among the atoms, and another division would give other shares.", "zero_of_the_shifts": "The blank only adds HfO₂ to HfO₂, which should shift nothing, yet its vacuum step lies 0.26 ± 0.05 V from that of the stack with no layer, for an unknown cause. So the zero of these shifts is unsure by about that much, and those from the blank were mostly more negative than the measured ones.", "threshold_shift_of_all_cells_V": {"mean": -1.219, "standard_error": 0.075, "cells": 128, "mean_from_the_stack_with_no_layer": -0.954}, "r2SCAN": {"vacuum_step_hafnia_less_silica_eV": -1.426, "slab_gap_eV": 4.147, "highest_filled_state_shares": {"O": 0.94, "Si": 0.05, "Hf": 0.0, "Sr": 0.01, "Li": 0.0}, "lowest_empty_state_shares": {"O": 0.41, "Si": 0.0, "Hf": 0.59, "Sr": 0.01, "Li": 0.0}, "threshold_shift_V": 0.399, "largest_force_left_eV_per_angstrom": 0.084, "dopants": {"Li": {"effective_coordination_number": 2.35, "oxygen_bond_angstrom": 1.881, "share_of_its_oxygens_on_Si": 0.4, "share_of_its_oxygens_on_Hf": 0.6}, "Sr": {"effective_coordination_number": 5.28, "oxygen_bond_angstrom": 2.521, "share_of_its_oxygens_on_Si": 0.57, "share_of_its_oxygens_on_Hf": 0.68}}, "Si_O_Si_bridges": 41, "oxygens_on_one_Si": 14, "O_O_bonds": 0}, "structure_from_the_learned_potentials": {"cell_angstrom": [10.5, 10.5, 28.0], "elements": "O Si O Si O O O O O O Si O Si O O O O Si O Si O O O Si O O Si O O O O Si Si Si O O Si O Si O O O O O O O Si Si Si O Si O Si Si O Si O O O O Si O Si Si O O O O O O Si O O Hf O O O O O O O Hf O O Hf O O Hf Hf Hf Hf O O O O O Hf O O O O O Hf O Hf Hf Hf O Hf O Hf Hf O O O Hf O Hf Hf O O O O Hf O O O O O O Hf O O Hf O O Hf O O Hf Hf O O O Sr Sr Li Sr Li O O Sr O O O Sr O O Sr", "tags": "100011000101101101011011100110011111000111001110001001111000010000000100112112122211122211122211212112212121122112112112212212222112221121122211111111111111111", "positions_angstrom": [[1.04, 3.715, 9.666], [8.499, 0.38, 6.238], [6.005, 5.307, 7.83], [9.253, 5.872, 6.773], [8.348, 1.838, 11.178], [7.093, 3.536, 9.503], [2.183, 1.842, 8.019], [8.112, 10.235, 7.681], [0.698, 2.908, 6.099], [6.311, 8.951, 9.048], [9.8, 2.844, 6.946], [9.344, 5.133, 10.141], [1.013, 2.171, 9.11], [5.594, 0.103, 7.212], [3.192, 2.402, 11.394], [1.66, 6.718, 14.35], [1.512, 9.627, 7.688], [6.495, 8.256, 10.481], [10.091, 1.973, 8.282], [8.803, 6.601, 9.652], [4.558, 4.015, 9.797], [7.318, 10.379, 5.226], [6.487, 0.956, 9.557], [6.66, 3.496, 15.957], [7.24, 9.121, 11.605], [7.854, 5.862, 5.941], [1.434, 7.113, 5.924], [3.501, 10.339, 11.15], [2.764, 8.307, 9.687], [1.994, 0.681, 5.658], [9.397, 4.352, 7.312], [2.53, 8.074, 14.137], [2.372, 1.014, 11.493], [0.241, 4.558, 10.828], [0.211, 8.476, 12.768], [4.983, 8.023, 11.124], [5.011, 2.874, 6.023], [5.503, 6.865, 5.723], [4.252, 7.87, 5.731], [7.253, 6.832, 10.134], [2.822, 8.243, 12.513], [1.185, 1.076, 10.303], [9.069, 6.907, 8.037], [4.816, 9.271, 5.015], [9.626, 7.637, 10.625], [4.209, 4.548, 12.449], [4.45, 3.454, 11.361], [2.5, 8.381, 8.079], [2.096, 2.129, 6.414], [8.59, 2.023, 6.216], [3.484, 8.7, 11.11], [5.71, 4.23, 5.442], [5.738, 3.947, 8.707], [10.329, 7.091, 12.029], [9.462, 6.42, 13.285], [7.025, 2.206, 10.428], [0.917, 5.975, 11.439], [1.685, 7.072, 7.543], [0.053, 6.23, 5.805], [9.991, 10.393, 5.932], [1.025, 9.971, 6.157], [5.845, 2.51, 11.565], [6.66, 10.376, 8.394], [6.28, 5.552, 6.229], [3.852, 8.416, 7.198], [5.303, 1.534, 5.141], [3.381, 3.003, 5.989], [5.571, 2.79, 7.568], [1.128, 8.597, 5.329], [0.122, 3.668, 12.139], [5.718, 0.02, 5.589], [2.946, 6.941, 5.238], [1.038, 7.651, 19.031], [6.627, 9.381, 18.799], [6.479, 9.159, 21.165], [5.057, 3.544, 15.577], [7.929, 7.729, 18.619], [6.476, 3.912, 21.166], [1.538, 2.098, 18.276], [8.229, 3.586, 22.977], [8.229, 8.837, 22.978], [4.727, 5.026, 21.46], [4.037, 8.168, 14.783], [1.348, 10.27, 19.307], [1.308, 8.972, 17.461], [9.978, 9.16, 21.162], [1.235, 1.144, 22.925], [8.227, 10.275, 21.452], [0.645, 3.817, 17.532], [3.159, 0.899, 18.766], [10.218, 7.814, 14.755], [9.981, 1.185, 20.971], [4.729, 1.144, 22.924], [2.975, 3.913, 21.167], [8.955, 1.094, 14.105], [5.242, 7.906, 18.799], [4.729, 10.274, 21.453], [2.863, 7.517, 17.298], [1.226, 3.584, 22.985], [10.41, 10.46, 17.071], [6.29, 9.624, 16.875], [6.478, 6.436, 20.975], [2.977, 7.69, 22.557], [8.162, 5.269, 19.378], [2.977, 2.437, 22.552], [4.381, 4.068, 17.367], [9.978, 2.439, 22.553], [0.604, 3.481, 15.594], [2.626, 6.304, 18.867], [1.223, 8.837, 22.979], [1.228, 5.024, 21.459], [9.727, 6.614, 18.7], [8.518, 8.841, 14.846], [2.98, 1.19, 20.965], [8.258, 0.092, 19.266], [4.614, 8.327, 16.732], [4.724, 3.584, 22.981], [6.463, 6.214, 18.567], [7.601, 0.19, 15.227], [9.981, 3.909, 21.166], [8.221, 1.147, 22.922], [1.043, 5.116, 19.333], [1.234, 6.396, 22.929], [1.227, 10.276, 21.452], [5.693, 6.658, 16.668], [2.982, 6.44, 20.972], [2.976, 9.164, 21.17], [9.977, 6.436, 20.975], [8.23, 6.396, 22.93], [9.802, 5.299, 17.266], [10.189, 0.967, 18.753], [6.476, 1.186, 20.966], [4.729, 8.833, 22.978], [6.479, 7.688, 22.557], [3.114, 10.092, 17.242], [9.502, 2.69, 18.202], [9.978, 7.692, 22.554], [4.603, 5.282, 19.156], [2.558, 4.834, 17.348], [6.476, 2.438, 22.55], [8.23, 5.026, 21.457], [4.728, 6.393, 22.934], [4.915, 10.446, 19.376], [4.397, 2.411, 18.315], [7.119, 2.474, 18.938], [2.068, 4.487, 13.558], [9.361, 4.6, 15.645], [0.726, 1.087, 15.008], [6.051, 0.214, 12.231], [10.326, 7.726, 16.787], [1.568, 0.795, 12.829], [9.603, 10.426, 11.802], [7.105, 1.962, 16.308], [1.49, 9.071, 15.048], [7.668, 4.284, 15.031], [6.469, 7.886, 13.7], [6.491, 4.283, 17.482], [6.233, 10.318, 14.002], [8.478, 3.327, 13.039]]}, "structure_after_r2SCAN": {"cell_angstrom": [10.5, 10.5, 28.0], "elements": "O Si O Si O O O O O O Si O Si O O O O Si O Si O O O Si O O Si O O O O Si Si Si O O Si O Si O O O O O O O Si Si Si O Si O Si Si O Si O O O O Si O Si Si O O O O O O Si O O Hf O O O O O O O Hf O O Hf O O Hf Hf Hf Hf O O O O O Hf O O O O O Hf O Hf Hf Hf O Hf O Hf Hf O O O Hf O Hf Hf O O O O Hf O O O O O O Hf O O Hf O O Hf O O Hf Hf O O O Sr Sr Li Sr Li O O Sr O O O Sr O O Sr", "tags": "100011000101101101011011100110011111000111001110001001111000010000000100112112122211122211122211212112212121122112112112212212222112221121122211111111111111111", "positions_angstrom": [[1.102, 3.754, 9.579], [8.499, 0.38, 6.238], [6.005, 5.307, 7.83], [9.253, 5.872, 6.773], [8.463, 1.776, 10.986], [7.125, 3.518, 9.443], [2.183, 1.842, 8.019], [8.112, 10.235, 7.681], [0.698, 2.908, 6.099], [6.39, 8.919, 9.01], [9.8, 2.844, 6.946], [9.401, 5.12, 10.139], [1.024, 2.197, 9.087], [5.594, 0.103, 7.212], [3.314, 2.415, 11.486], [1.869, 6.724, 14.255], [1.512, 9.627, 7.688], [6.564, 8.214, 10.442], [10.091, 1.973, 8.282], [8.846, 6.58, 9.646], [4.592, 3.989, 9.819], [7.318, 10.379, 5.226], [6.435, 0.939, 9.559], [6.943, 3.605, 15.682], [7.348, 9.044, 11.558], [7.854, 5.862, 5.941], [1.434, 7.113, 5.924], [3.621, 10.365, 11.009], [2.766, 8.306, 9.671], [1.994, 0.681, 5.658], [9.397, 4.352, 7.312], [2.759, 8.068, 14.036], [2.5, 1.014, 11.429], [0.337, 4.578, 10.765], [0.367, 8.48, 12.677], [5.042, 8.012, 11.021], [5.011, 2.874, 6.023], [5.503, 6.865, 5.723], [4.252, 7.87, 5.731], [7.3, 6.769, 10.131], [2.93, 8.283, 12.424], [1.273, 1.135, 10.285], [9.069, 6.907, 8.037], [4.816, 9.271, 5.015], [9.692, 7.626, 10.584], [4.418, 4.58, 12.449], [4.592, 3.449, 11.389], [2.5, 8.381, 8.079], [2.096, 2.129, 6.414], [8.59, 2.023, 6.216], [3.577, 8.726, 11.028], [5.71, 4.23, 5.442], [5.738, 3.947, 8.707], [10.455, 7.1, 11.959], [9.626, 6.439, 13.243], [7.088, 2.181, 10.358], [1.029, 5.991, 11.341], [1.685, 7.072, 7.543], [0.053, 6.23, 5.805], [9.991, 10.393, 5.932], [1.025, 9.971, 6.157], [5.994, 2.531, 11.562], [6.66, 10.376, 8.394], [6.28, 5.552, 6.229], [3.852, 8.416, 7.198], [5.303, 1.534, 5.141], [3.381, 3.003, 5.989], [5.571, 2.79, 7.568], [1.128, 8.597, 5.329], [0.268, 3.67, 12.063], [5.718, 0.02, 5.589], [2.946, 6.941, 5.238], [1.426, 7.699, 18.825], [7.0, 9.43, 18.615], [6.847, 9.227, 20.906], [5.336, 3.623, 15.328], [8.287, 7.806, 18.402], [6.844, 3.98, 20.908], [1.888, 2.168, 18.039], [8.597, 3.654, 22.719], [8.596, 8.905, 22.72], [5.094, 5.094, 21.201], [4.282, 8.137, 14.611], [1.717, 10.329, 19.06], [1.663, 9.029, 17.264], [10.345, 9.228, 20.903], [1.603, 1.212, 22.666], [8.595, 10.343, 21.193], [0.961, 3.88, 17.281], [3.517, 0.952, 18.525], [10.456, 7.832, 14.673], [10.348, 1.253, 20.712], [5.097, 1.212, 22.666], [3.343, 3.981, 20.908], [9.132, 1.05, 13.874], [5.588, 7.959, 18.516], [5.097, 10.342, 21.194], [3.254, 7.593, 17.084], [1.594, 3.652, 22.726], [10.738, 10.497, 16.881], [6.621, 9.819, 16.739], [6.846, 6.504, 20.717], [3.345, 7.758, 22.298], [8.507, 5.328, 19.1], [3.345, 2.505, 22.293], [4.677, 4.087, 17.138], [10.346, 2.507, 22.294], [0.891, 3.506, 15.356], [2.984, 6.359, 18.607], [1.591, 8.905, 22.72], [1.596, 5.092, 21.201], [10.092, 6.666, 18.455], [8.768, 8.85, 14.785], [3.348, 1.258, 20.706], [8.623, 0.164, 19.025], [4.958, 8.505, 16.493], [5.091, 3.652, 22.722], [6.829, 6.313, 18.222], [7.796, 0.174, 15.07], [10.349, 3.977, 20.907], [8.588, 1.215, 22.664], [1.381, 5.169, 19.069], [1.602, 6.464, 22.67], [1.594, 10.344, 21.193], [6.243, 6.938, 16.304], [3.35, 6.508, 20.714], [3.344, 9.232, 20.911], [10.345, 6.504, 20.716], [8.597, 6.464, 22.672], [10.148, 5.373, 16.971], [10.551, 1.044, 18.522], [6.844, 1.254, 20.708], [5.097, 8.901, 22.72], [6.846, 7.756, 22.298], [3.48, 10.164, 16.989], [9.838, 2.743, 17.933], [10.346, 7.76, 22.296], [4.959, 5.354, 18.849], [2.881, 4.885, 17.08], [6.844, 2.506, 22.291], [8.598, 5.094, 21.199], [5.096, 6.461, 22.676], [5.244, 10.481, 19.141], [4.769, 2.441, 18.078], [7.468, 2.559, 18.65], [2.244, 4.508, 13.436], [9.686, 4.655, 15.328], [0.892, 1.118, 14.826], [6.214, -0.0, 12.189], [10.614, 7.816, 16.691], [1.694, 0.668, 12.726], [9.758, 10.393, 11.675], [7.414, 2.081, 16.016], [1.746, 9.076, 14.947], [7.922, 4.438, 14.758], [6.836, 7.609, 13.742], [6.783, 4.391, 17.191], [6.389, 10.162, 13.958], [8.618, 3.221, 12.857]]}, "run_times": ["melt and quench of 2 cells with the learned potential PET-MAD, 64 runs (159 atoms): 2,457 to 6,247 s each on 4 vCPUs (AMD EPYC, Intel Xeon).", "r²SCAN relaxation, 128 runs (159 atoms): 148 to 805 s each on 16 vCPUs (AMD EPYC, Intel Xeon).", "HSE06 single point, 4 runs (159 atoms): 485 to 818 s each on 16 vCPUs (AMD EPYC, Intel Xeon)."]}